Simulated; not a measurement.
{"formula": "LaY2ScS6", "space_group": "R3", "property": "spin–orbit splittings at the band edges", "method": {"name": "r²SCAN with spin–orbit coupling", "program": "dft", "known_error": "In our tests on 11 semiconductors with no atom heavier than tellurium, r²SCAN's split-off energies were typically 5% under the measured ones (in Carrier and Wei, arXiv:cond-mat/0403409), while its gaps are usually too narrow, and its spin splittings have had only one test against measurement (Sakano et al., arXiv:1205.3005)."}, "notes": ["The bands, and so the gap, were made self-consistent with spin–orbit coupling, with no atom moved.", "Coordinates of k are in the reciprocal axes of the conventional cell.", "The remaining notes are on the crystal's structure and ground state.", "The gap in r²SCAN+rVV10 is typically 20 to 30% too narrow, by our tests."], "structure": {"cell": {"a": 6.886, "c": 18.287}, "sites": [["La", "3a", 0, 0, 0], ["Y", "3a", 0, 0, 0.2064], ["Y", "3a", 0, 0, 0.7155], ["Sc", "3a", 0, 0, 0.5141], ["S", "9b", 0.0107, 0.362, 0.7784], ["S", "9b", 0.0606, 0.6923, 0.2758]], "relaxed_in": "r²SCAN+rVV10", "starting_structure": "a calculated one from the Alexandria database"}, "values": {"r²SCAN_gap_without_the_coupling_eV": 2.65, "r²SCAN_gap_with_the_coupling_eV": 2.64, "valence_top_at": "Γ", "conduction_bottom_at": "near k = (0.6, −0.24, 0.19)", "valence_split_off_energy_eV": 0.1, "valence_spin_splitting_meV": 0, "valence_spin_splitting_coefficient_α_eV_Å": 0.05, "conduction_spin_splitting_meV": 3}, "ground_state": {"method": "r²SCAN+rVV10", "program": "dft", "energy_above_hull_meV_per_atom": 95, "magnetic_order": "none"}, "notes_on_the_results": {"notes": ["Without the coupling, the valence edge at Γ has three levels within 133 meV. With it, the second pair of levels there lies 110 meV lower than the first, and the third 192 meV lower. That fits one threefold level which the crystal field has split, with a split-off energy of 102 meV, though the levels' orbitals weren't examined.", "Without the coupling, the conduction edge isn't a threefold level that lies clear of the other bands, so it gets no split-off energy.", "Spins at the valence edge: the band's two branches lie within 1 meV of each other. Near Γ they part by 2αk, with a linear coefficient α of 0.05 eV Å across [0 0 1] and next to nothing along it. The spins circle round the point at right angles to k, in Rashba's pattern. Their component along any one axis makes up at most 50% of their squared length, with each direction of k weighted by its splitting squared. Rashba's pattern makes up 93% of the spins' squared length, with the same weights.", "Spins at the conduction edge: the band's two branches lie 3.3 meV apart. The edge is a valley away from the k-points at which time reversal makes them meet, so it has no linear coefficient."]}, "run_times": {"this_property": ["r²SCAN single point, 2 runs (10 atoms): 9 s (50 k-points) and 15 s (196 k-points) on 4 vCPUs (AMD EPYC).", "r²SCAN single point with band energies, 3 runs (10 atoms, 50 k-points): from 11 s (bands at 15 k-points) to 16 s (bands at 41 k-points) on 4 vCPUs (AMD EPYC), summing to 39 s.", "r²SCAN+SOC single point with band energies (10 atoms, 50 k-points, with a search for the band edges over many further k-points): 19 s on 16 vCPUs (AMD EPYC).", "Together these used 9.3 vCPU-minutes."]}}